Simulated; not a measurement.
{"formula": "Mo3B2", "space_group": "P4/mbm", "property": "thermal expansion", "method": {"name": "the quasi-harmonic approximation to first order (Grüneisen's relation), by finite displacements in r²SCAN", "program": "The DFT code for the forces and stresses, with our own scripts for the phonons and their sums", "known_error": "In our test of r²SCAN on 24 metals, mostly elements, the mean coefficient near 300 K was typically 10% from the measured one, and nine in ten were within 27%, while along an axis r²SCAN and PBEsol differed by up to 7 × 10⁻⁶/K in seven metals, and by 17 in a layered one."}, "notes": ["The phonons are frozen waves at one special wavevector, in a supercell of 40 atoms, with the crystal pulled and pushed by up to 0.8%.", "The modes and the stiffness are kept as at 0 K, so above 300 K a real crystal's coefficient usually rises further than these do.", "The full quasi-harmonic approximation, which lets the crystal soften as it swells and here, as a simplification, takes each frequency as a straight line in the strain, is no surer than the first order.", "The middle third of the modes may mix unlike ones, so its mean frequency may be that of none of them.", "In our test, a finer set of wavevectors typically moved the Grüneisen parameter of a group of modes by under 0.1, but by up to 0.4, and its mean frequency by up to 6%.", "The listed modes are at the volume of 0 K, and their Grüneisen parameters are for pressure from all sides. A single mode's is less sure than a group's, above all at a low frequency.", "In a metal the axes are much less sure than their mean.", "Left out are defects, melting and other changes of phase, and any anharmonicity beyond the modes' shift with strain.", "A mean coefficient is over the directions, and at one temperature unless a range is named. The bulk moduli are Reuss's bound. Those at 0 and 300 K are the static lattice's at those temperatures' volumes, so they have only the softening that comes from swelling. The modes are grouped by frequency, and their Grüneisen parameters are weighted by heat capacity. Those, the thermal pressures and any compliances are at the volume of 0 K with zero-point motion, and the mean coefficient is the thermal pressure over three times the modulus there.", "Wavevectors q are in the reciprocal axes of the conventional cell."], "structure": {"cell": {"a": 6.01, "c": 3.145}, "sites": [["Mo", "2a", 0, 0, 0], ["Mo", "4h", 0.1729, 0.6729, 0.5], ["B", "4g", 0.3877, 0.8877, 0]], "relaxed_in": "r²SCAN", "starting_structure": "a calculated one from the Materials Project"}, "values": {"mean_linear_expansion_at_300_K_1e-6_per_K": 6.0, "expansion_by_axis_at_300_K_1e-6_per_K": {"a": 5.9, "b": 5.9, "c": 6.3}, "thermal_pressure_by_axis_at_300_K_MPa_per_K": {"a": 5.5, "b": 5.5, "c": 5.6}, "compliances_at_0_K_per_TPa": {"S11 + S12": 1.71, "S13": -0.64, "S33": 2.41}, "mean_linear_expansion_by_temperature_1e-6_per_K": {"100 K": 2.6, "200 K": 4.9, "300 K": 6.0, "400 K": 6.6, "500 K": 6.9, "700 K": 7.3, "1000 K": 7.5, "1300 K": 7.6}, "mean_linear_expansion_from_300_to_1000_K_1e-6_per_K": 7.1, "fully_quasi_harmonic_expansion_at_300_K_1e-6_per_K": 6.2, "electrons_part_of_expansion_1e-6_per_K": 0.1, "mean_gruneisen_parameter_at_300_K": 1.89, "mean_frequency_by_third_of_the_modes_cm-1": {"lowest": 163, "middle": 277, "highest": 536}, "gruneisen_parameter_by_third_of_the_modes": {"lowest": 1.8, "middle": 2.1, "highest": 1.8}, "part_of_mean_expansion_by_third_of_the_modes_1e-6_per_K": {"lowest": 2.2, "middle": 2.3, "highest": 1.4}, "thermal_pressure_at_300_K_MPa_per_K": 5.6, "zero_point_swelling_percent_of_volume": 0.51, "volume_at_300_K_Å3_per_atom": 11.45, "density_at_300_K_g_per_cm3": 8.97, "static_bulk_modulus_GPa": 313, "bulk_modulus_at_0_K_GPa": 308, "bulk_modulus_at_300_K_GPa": 304, "heat_capacity_at_constant_pressure_at_300_K_J_per_K_mol_atoms": 20.5, "specific_heat_at_300_K_J_per_g_K": 0.331, "electrons_part_of_heat_capacity_J_per_K_mol_atoms": 0.3, "calculated_wavevectors": [{"at": "q = (1/2, 1/2, 1/4)", "modes_as_cm-1_and_gruneisen_parameter": [[143, 2.2], [143, 2.2], [149, 1.6], [149, 1.6], [166, 1.6], [166, 1.6], [173, 1.67], [173, 1.67], [185, 1.91], [185, 1.91], [216, 2.03], [216, 2.03], [231, 2.08], [231, 2.08], [235, 2.25], [235, 2.25], [245, 2.1], [245, 2.1], [459, 1.89], [459, 1.89], [503, 1.95], [503, 1.95], [530, 1.78], [530, 1.78], [535, 1.61], [535, 1.61], [548, 1.67], [548, 1.67], [566, 1.87], [566, 1.87]]}]}, "measured": ["Measured: density 9.07 g/cm³ (tetragonal, theoretical density from lattice).", "Measured: density 9.07 g/cm³ (tetragonal, theoretical density).", "Measured: density 9.071 g/cm³ (X-ray density)."], "ground_state": {"method": "r²SCAN", "program": "dft", "energy_above_hull_meV_per_atom": 21, "magnetic_order": "none"}, "notes_on_the_results": {"notes": ["The wavevectors were chosen by the learned potentials PET-OMAD and PET-MAD, which give 7.0 and 6.3 × 10⁻⁶/K for the mean coefficient at 300 K, on structures that the potentials relaxed and DFT didn't. In our tests such a set typically missed a denser one's mean coefficient by 1%, and one time in ten by 4%, and an axis by three times as much.", "No mode at these wavevectors has a negative Grüneisen parameter.", "In DFT the crystal has no imaginary mode at the wavevectors that were calculated for these numbers, near the volume that zero-point motion gives it. The electrons are smeared by 0.25 eV, which can hide an instability that comes from states near the Fermi level. The crystal is stable throughout the zone in the learned potentials PET-OMAD, PET-MAD and PET-OMat, on structures that the potentials relaxed and DFT didn't.", "A separate calculation of its harmonic spectrum, by frozen waves, found no imaginary mode at its own wavevectors."]}, "run_times": {"this_property": ["The learned potential PET-OMAD, relaxation, and quasi-harmonic phonons in supercells (10-atom unit cell): 80 s on 4 vCPUs (Intel Xeon).", "The learned potential PET-MAD, relaxation, and quasi-harmonic phonons in supercells (10-atom unit cell): 2.3 min on 4 vCPUs (Intel Xeon).", "The learned potential PET-OMat, relaxation, and quasi-harmonic phonons in supercells (10-atom unit cell): 78 s on 4 vCPUs (Intel Xeon).", "r²SCAN single point, 14 runs (10 atoms, 504 k-points): 10 to 25 s each on 4 vCPUs, summing to 3.8 min.", "r²SCAN single point, 12 runs (40 atoms, 4×4×4 k-mesh): 40 s to 2.0 min each on 16 vCPUs (Intel Xeon), summing to 12 min.", "Together these used 3.7 vCPU-hours."]}}